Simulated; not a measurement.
{"formula": "ScHf3Te8", "space_group": "R-3m", "property": "electric field gradients and quadrupole couplings", "method": {"name": "r²SCAN+rVV10", "program": "dft", "known_error": "In our tests on 74 crystals, 83 quadrupole couplings of various elements lay typically 10% from the measured ones, and within 25% four times in five, though small ones can be far off."}, "notes": ["The gradients are for atoms at rest. Vzz is the tensor's principal value of largest size. A coupling is the size of eQVzz/h, for the isotope's tabulated quadrupole moment Q (Stone, IAEA, INDC(NDS)-0833, 2021). A site's number counts its element's sites in the structure's order.", "Spin–orbit coupling is left out, which can move the gradients at and beside Hf and Te. In our tests it moved some heavy elements' by next to nothing, and Bi's in Bi₂Se₃ by over half."], "caution": "Some of these results are doubtful; see the notes after them.", "structure": {"cell": {"a": 7.94, "c": 20.739}, "sites": [["Sc", "3a", 0, 0, 0], ["Hf", "9e", 0.5, 0, 0], ["Te", "6c", 0, 0, 0.2486], ["Te", "18h", 0.1651, 0.8349, 0.5824]], "relaxed_in": "r²SCAN+rVV10", "starting_structure": "a calculated one from the Alexandria database"}, "values": {"sites": {"Sc": {"Vzz_1e21_V_per_m2": -1.55, "asymmetry": 0.01, "Vzz_axis": "along c", "isotope": "45Sc", "quadrupole_coupling_size_MHz": 8.26, "highest_NQR_line_MHz": 1.77}, "Hf": {"Vzz_1e21_V_per_m2": -9.6, "asymmetry": 0.42, "isotope": "177Hf", "quadrupole_coupling_size_MHz": 783, "highest_NQR_line_MHz": 165}, "Te1": {"Vzz_1e21_V_per_m2": -5.64, "asymmetry": 0.0}, "Te2": {"Vzz_1e21_V_per_m2": -5.61, "asymmetry": 0.5}}}, "ground_state": {"method": "r²SCAN+rVV10", "program": "dft", "energy_above_hull_meV_per_atom": 23, "magnetic_order": "none"}, "notes_on_the_results": {"notes": ["At Hf, Te1 and Te2, a coarser mesh of k-points may change the gradient by up to a quarter, or by 0.04 × 10²¹ V/m² where it is small.", "The remaining notes are on the crystal's structure and ground state.", "The crystal's relaxation began in space group C2/m with 12 atoms in the primitive cell, and ended within 0.03 Å of the higher symmetry of space group R-3m."]}, "run_times": {"this_property": ["r²SCAN+rVV10 single point with electric field gradients, 2 runs (12 atoms): 22 s (240 k-points) and 28 s (8×8×8 k-mesh) on 16 vCPUs (AMD EPYC)."]}}